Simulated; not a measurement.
{"formula": "NaLiTl2Cl8", "space_group": "I-4", "property": "electric field gradients and quadrupole couplings", "method": {"name": "r²SCAN+rVV10", "program": "dft", "known_error": "In our tests on 74 crystals, 83 quadrupole couplings of various elements lay typically 10% from the measured ones, and within 25% four times in five, though small ones can be far off."}, "notes": ["The gradients are for atoms at rest. Vzz is the tensor's principal value of largest size. A coupling is the size of eQVzz/h, for the isotope's tabulated quadrupole moment Q (Stone, IAEA, INDC(NDS)-0833, 2021). A site's number counts its element's sites in the structure's order.", "Spin–orbit coupling is left out, which can move the gradients at and beside Tl. In our tests it moved some heavy elements' by next to nothing, and Bi's in Bi₂Se₃ by over half.", "We haven't compared a gradient at Tl1 and Tl2 with measurement, so the known error doesn't cover it.", "The remaining notes are on the crystal's structure and ground state.", "The gap of a halide in r²SCAN+rVV10 is typically 25 to 35% too narrow, by our tests."], "caution": "The crystal's structure or ground state is in some doubt; see the notes after the results.", "values": {"sites": {"Na": {"Vzz_1e21_V_per_m2": 0.53, "asymmetry": 0.0, "isotope": "23Na", "quadrupole_coupling_size_MHz": 1.32, "highest_NQR_line_MHz": 0.661}, "Li": {"Vzz_1e21_V_per_m2": 0.076, "asymmetry": 0.0, "isotope": "7Li", "quadrupole_coupling_size_MHz": 0.074, "highest_NQR_line_MHz": 0.037}, "Tl1": {"Vzz_1e21_V_per_m2": 12.3, "asymmetry": 0.0}, "Tl2": {"Vzz_1e21_V_per_m2": 21.2, "asymmetry": 0.0}, "Cl1": {"Vzz_1e21_V_per_m2": 19.5, "asymmetry": 0.07, "Vzz_axis": "towards a neighbouring Tl", "isotope": "35Cl", "quadrupole_coupling_size_MHz": 38.6, "highest_NQR_line_MHz": 19.3}, "Cl2": {"Vzz_1e21_V_per_m2": 19.9, "asymmetry": 0.19, "Vzz_axis": "towards a neighbouring Tl", "isotope": "35Cl", "quadrupole_coupling_size_MHz": 39.2, "highest_NQR_line_MHz": 19.7}}}, "structure": {"cell": {"a": 6.368, "c": 14.884}, "sites": [["Na", "2a", 0, 0, 0], ["Li", "2c", 0, 0.5, 0.25], ["Tl", "2b", 0, 0, 0.5], ["Tl", "2d", 0, 0.5, 0.75], ["Cl", "8g", 0.2115, 0.2542, 0.4152], ["Cl", "8g", 0.2125, 0.7738, 0.8269]], "relaxed_in": "r²SCAN+rVV10", "starting_structure": "a calculated one from the Alexandria database"}, "ground_state": {"method": "r²SCAN+rVV10", "program": "dft", "energy_above_hull_meV_per_atom": 37, "magnetic_order": "none"}, "notes_on_the_results": {"notes": ["By Löwdin's projections, Cl1's p orbital along the axis of Vzz holds 1.60 electrons, and the two across it 1.92 each on average; Cl2's p orbital along the axis of Vzz holds 1.60 electrons, and the two across it 1.93 each on average. These counts move charge from anions to cations, so they compare only between sites with like neighbours, and to about 0.03 electron. In our tests such counts followed large changes of a gradient, but not always those of about 10%.", "The remaining notes are on the crystal's structure and ground state.", "The crystal's relaxation moved far from the starting structure.", "The crystal's strongest bonds, judged by their lengths, formed layers before its relaxation, and now form a three-dimensional network."]}, "run_times": {"this_property": ["r²SCAN+rVV10 single point with electric field gradients (12 atoms, 128 k-points): 47 s on 4 vCPUs (Intel Xeon).", "r²SCAN+rVV10 single point (12 atoms, 128 k-points): 58 s on 4 vCPUs (Intel Xeon).", "Together these used 7.0 vCPU-minutes."]}}